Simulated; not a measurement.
{"formula": "Ni2Si", "space_group": "P6_3/mmc", "property": "Raman spectrum", "method": {"name": "harmonic modes at Γ, from force constants by perturbation theory in r²SCAN", "program": "The DFT code, with our own scripts for the modes and their symmetries", "known_error": "In our tests on 8 metals, half of 23 measured Raman lines were met within 2.1%, but three were 13 to 15% off."}, "notes": ["Only a few kinds of bond are examined in naming a mode's motion, so it may also stretch others.", "The lines' areas aren't calculated.", "The k-points can move a metal's low modes far: in our tests a denser mesh raised one by half in one metal, and made a large imaginary one real in another.", "The remaining notes are on the crystal's structure and ground state.", "A real form can lie above another if it is made at high pressure or temperature. DFT can also misrank two forms, as r²SCAN puts rutile above anatase, and hcp Co above bcc."], "caution": "Some of these results are doubtful; see the notes after them.", "structure": {"cell": {"a": 3.87, "c": 4.926}, "sites": [["Ni", "2a", 0, 0, 0], ["Ni", "2c", "1/3", "2/3", 0.25], ["Si", "2d", "1/3", "2/3", 0.75]], "relaxed_in": "r²SCAN", "starting_structure": "a calculated one from the Materials Project"}, "values": {"lines_allowed_by_symmetry": 2, "strongest_line_cm-1": null, "strongest_line_percent_of_area": null, "strongest_line_efficiency_1e-9_per_cm_per_sr": null, "total_efficiency_1e-9_per_cm_per_sr": null, "lines": [{"frequency_cm-1": 135, "symmetry": "E2g", "kinetic_energy_and_motion": "Ni 71%, Si 29%"}, {"frequency_cm-1": 409, "symmetry": "E2g", "kinetic_energy_and_motion": "Si 71%, Ni 29%; stretches Ni–Si"}], "optical_modes_by_where_symmetry_allows_them": {"Raman": "2E2g", "infrared": "2A2u + 2E1u", "neither Raman nor infrared": "2B1g + B2u + E2u"}}, "ground_state": {"method": "r²SCAN", "program": "dft", "energy_above_hull_meV_per_atom": 50, "magnetic_order": "none"}, "notes_on_the_results": {"notes": ["In r²SCAN the crystal has no gap, so any laser would be in resonance.", "Its harmonic spectrum, by frozen waves, has a mode of 71i cm⁻¹ at M, so the crystal may distort at 0 K, and all of this is for the undistorted structure.", "The remaining notes are on the crystal's structure and ground state.", "The crystal lies 50 meV per atom above another structure of this formula, a measured one (COD 2310985) in space group Pnma."]}, "run_times": {"this_property": ["r²SCAN DFPT Γ-point phonons with their ground state (6 atoms, 1,690 k-points): 3.7 min on 16 vCPUs (AMD EPYC)."]}}